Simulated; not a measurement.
{"formula": "YAg2Zn10", "space_group": "Fmmm", "property": "plasma frequency and Fermi velocity", "method": {"name": "r²SCAN", "program": "The DFT code and BoltzTraP2 26.3.1", "known_error": "In our tests on 28 metals, its plasma frequencies missed the measured ones by 13% in the median and were mostly too high, most of all in the magnets Fe and FeSn, at 1.7 and 2.6 times the measured."}, "notes": ["BoltzTraP2 interpolated the bands from 3541 irreducible k-points. The sums over the Fermi surface are at 300 K, without spin–orbit coupling. The plasma frequency is Drude's, unscreened. All electrons are taken to have one mean free path λ, which isn't calculated. Correlations that make electrons heavier are left out."], "values": {"plasma_frequency_eV": 5.7, "rms_fermi_velocity_1e5_m_per_s": 7.53, "resistivity_times_mean_free_path_1e-16_ohm_m2": 12.3, "lowest_plasma_frequency_eV": 5.36, "highest_plasma_frequency_eV": 6.19, "resistivity_times_mean_free_path_along_best_axis_1e-16_ohm_m2": 11.8, "resistivity_times_mean_free_path_along_worst_axis_1e-16_ohm_m2": 13.1}, "structure": {"cell": {"a": 5.298, "b": 12.381, "c": 12.635}, "sites": [["Y", "4a", 0, 0, 0], ["Ag", "8d", 0.25, 0, 0.25], ["Zn", "8e", 0.25, 0.25, 0], ["Zn", "16m", 0, 0.1095, 0.3949], ["Zn", "16m", 0, 0.1804, 0.1747]], "relaxed_in": "r²SCAN", "starting_structure": "a calculated one from the Alexandria database"}, "ground_state": {"method": "r²SCAN", "program": "dft", "energy_above_hull_meV_per_atom": 61, "magnetic_order": "none"}, "notes_on_the_results": {"notes": ["The plasma frequency is 6.19 eV along a, 5.51 along b and 5.36 along c, with a root mean square of 5.70. On their own k-mesh, these sums have 0.35 states per eV and atom at the Fermi level.", "The resistivity times λ is 11.8 × 10⁻¹⁶ Ω m² along a, 12.1 along b and 13.1 along c, with a harmonic mean of 12.3."]}, "run_times": {"this_property": ["r²SCAN single point with band energies, 11 runs (13 atoms, 256 k-points): from 11 s (bands at 71 k-points) to 61 s (bands at 320 k-points) on 16 vCPUs, summing to 5.2 min.", "BoltzTraP2, band interpolation and Boltzmann transport, 4 runs (13 atoms, 7 bands): from 7 s (71 irreducible k-points) to 16 s (1,323 irreducible k-points) on 4 vCPUs (AMD EPYC), summing to 41 s.", "BoltzTraP2, band interpolation and Boltzmann transport (13 atoms, 7 bands, 3,541 irreducible k-points): 44 s on 32 vCPUs (AMD EPYC).", "Together these used 1.8 vCPU-hours."]}}